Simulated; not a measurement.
{"material": "amorphous Al₃O₃N", "defect": "C in place of N", "method": "These results are calculated by density functional theory, in the hybrid HSE06 unless a key names another functional. The film is modelled by 6 periodic cells, with no surface, which were chosen from 12 for a low energy and a wide gap. First the learned potential PET-MAD-S 1.6 quenched them from the melt at about 60 K/ps, with springs to keep hot anions from pairing. r²SCAN then aged each by keeping whichever of over 100 local disturbances lowered it, and r²SCAN+rVV10 relaxed it to zero stress. Plain r²SCAN then relaxed its atoms once more. Each site is a random N atom of a cell. The film only relaxes about the defect, and isn't melted or annealed with it, so an impurity that was there during growth may be bonded otherwise. Our plane-wave PAW DFT code relaxed each charge at fixed volume and spin, first in r²SCAN (500 eV) from distorted starts and from the neighbouring charges' structures, and then in HSE06 (450 eV) from the best of those, at the k-point (¼, ¼, ¼), with Γ too for the band edges. Spin–orbit coupling and zero-point motion are left out. Charged cells have Kumagai and Oba's correction, and vertical levels that of Gake et al., both in our own code, with the film's dielectric constants from perturbation theory in r²SCAN, at Γ in one to three of its cells.", "known_error": "In our tests, mostly on vacancies, H and main-group guests in oxides and nitrides, a site's thermodynamic level in HSE06 moved by 0.05 eV in VASP at the same structures (root mean square), by 0.2 in a cell four times as large, and by 0.2 with 60% more starts, which moved a mean of six sites by 0.1. Most hardly moved, and a few by 1 eV or more. Those starts moved HSE06's vertical levels by 0.4 eV, and formation energies in both HSE06 and r²SCAN by 0.2, apart from two sites in Si₃N₄. Where we compared them, HSE06's gaps of such cells lay from about 1.5 eV under measured ones (SiO₂ and AlN) to about 1 over (Nb₂O₅), so whether a level near an edge is in a real film's gap isn't settled.", "check_against_measurements": "We found no measured level of an identified defect in an amorphous nitride. In HSE06, eleven vertical levels in amorphous oxides were 0.9 eV from measured absorption, photoemission and detrapping energies (root mean square), which misses our bar of 0.6, though an absorption also has the attraction that these leave out. The error in a change was 1.2 eV, against 2.1 for predicting none. HSE06's thermodynamic levels in two silicate glasses failed against redox potentials in melts: under 80% of pairs were in order, and changes were worse than predicting none. A melt compensates each charge and these cells don't, and the errors follow the defect's charge, by about 1 eV for each unit.", "definitions": "A level is the Fermi level at which two relaxed charges are equal in energy, whatever barrier lies between them. A vertical level keeps the atoms of its first charge, and has no attraction between electron and hole. Each method's edges are its own highest filled and lowest empty levels of the same cell with nothing added. They can be tail states, and they and the film's own traps can lie on the miscoordinated atoms that a fast quench leaves. U is the level at which a charge gains an electron less that at which it loses one. It is given only at sites where every carrier is on or beside the defect, so its mean needn't be the difference of the mean levels. A carrier counts as spread if under about half of it lies in a sphere of 15 atoms' volume. So small a cell can't hold a shallow, hydrogen-like state. A state with no unpaired electron is spin-restricted. Each method has its own state of each charge, which is the lowest that it found, except that one with a spread carrier has to be 0.7 eV lower to count, and one with a carrier trapped elsewhere 0.5 eV. Charges that weren't tried can be lower, as the film itself can trap further carriers. A bond is any contact within 0.45 Å of the covalent radii's sum that no third atom bridges at over 80°. Formation energies have the Fermi level at the method's own valence edge, and exchange atoms with graphite and N₂ molecules. They leave out what the glass itself gained, where undoing the defect shows a gain. An atom's spin or share is that in its Voronoi cell.", "charges_tried": ["+2", "+1", "0", "−1"], "site": "5 of 6", "place_angstrom": [1.32, 0.25, -0.03], "bonds_of_the_N_that_was_there_in_r2scan": "Al at 1.82, Al at 1.85, Al at 1.90, Al at 1.93 Å", "the_host_cells_atoms_by_number_of_bonds_in_r2scan": {"Al": {"4": 36, "5": 11, "6": 1}, "N": {"3": 1, "4": 15}, "O": {"2": 4, "3": 42, "4": 2}}, "structure_before_relaxing_made_from_the_r2scan_host": {"lattice_angstrom": [[10.747, 0.063, -0.013], [0.063, 10.607, -0.083], [-0.013, -0.084, 10.771]], "positions_angstrom": {"Al1": [4.97, 9.15, 8.51], "Al2": [7.06, 2.81, 0.68], "Al3": [4.66, 8.44, 1.82], "Al4": [0.0, 4.82, 3.97], "Al5": [1.04, 0.52, 3.96], "Al6": [10.38, 3.43, 6.96], "Al7": [1.44, 8.41, 1.84], "Al8": [4.09, 1.99, 5.47], "Al9": [0.85, 1.63, 9.69], "Al10": [5.42, 4.84, 6.06], "Al11": [10.29, 10.41, 0.1], "Al12": [6.52, 3.32, 3.67], "Al13": [8.09, 8.86, 5.52], "Al14": [4.03, 7.39, 6.82], "Al15": [5.73, 10.06, 4.16], "Al16": [8.5, 2.11, 8.92], "Al17": [7.48, 10.3, 1.66], "Al18": [2.21, 3.86, 5.64], "Al19": [1.38, 2.98, 1.75], "Al20": [2.85, 3.93, 10.62], "Al21": [6.45, 6.98, 9.17], "Al22": [5.55, 5.58, 1.44], "Al23": [3.93, 1.57, 8.52], "Al24": [3.11, 9.58, 5.5], "Al25": [1.36, 7.62, 8.22], "Al26": [2.93, 4.55, 7.99], "Al27": [8.13, 5.8, 4.82], "Al28": [8.09, 5.38, 10.43], "Al29": [6.74, 0.98, 6.61], "Al30": [8.04, 4.92, 7.69], "Al31": [2.77, 5.56, 2.85], "Al32": [5.24, 0.34, 0.28], "Al33": [8.39, 7.1, 2.32], "Al34": [9.85, 7.68, 10.35], "Al35": [8.19, 9.63, 8.49], "Al36": [1.31, 1.1, 6.67], "Al37": [2.24, 10.04, 9.14], "Al38": [3.59, 6.93, 9.96], "Al39": [9.07, 2.25, 4.69], "Al40": [5.78, 6.73, 4.04], "Al41": [5.72, 4.04, 9.25], "Al42": [9.47, 7.08, 7.56], "Al43": [1.74, 6.68, 5.58], "Al44": [10.71, 9.27, 6.23], "Al45": [2.51, 0.35, 1.35], "Al46": [9.08, 4.17, 2.27], "Al47": [4.35, 2.81, 2.24], "Al48": [9.7, 10.02, 3.06], "N49": [9.24, 5.75, 3.33], "N50": [5.91, 3.66, 1.81], "N51": [2.95, 3.99, 1.75], "N52": [4.0, 3.32, 9.25], "N53": [6.61, 4.83, 4.68], "N54": [4.24, -0.02, 9.52], "N55": [9.12, 3.63, 8.21], "N56": [8.16, 6.39, 8.83], "N57": [1.42, 10.25, 5.49], "N58": [4.75, 7.25, 8.58], "N59": [3.85, 3.96, 6.37], "N60": [9.0, 8.8, 7.11], "N61": [6.22, 5.45, 10.39], "N62": [1.72, 5.2, 4.48], "N63": [2.1, 1.23, 8.31], "O64": [7.52, 2.08, 5.53], "O65": [9.13, 9.28, 9.92], "O66": [1.01, 9.34, 7.9], "O67": [10.09, 1.07, 3.94], "O68": [2.93, 7.86, 5.21], "O69": [4.04, 9.2, 6.99], "O70": [0.74, 9.66, 2.88], "O71": [10.42, 1.7, 6.7], "O72": [3.06, 9.29, 1.68], "O73": [5.86, 9.45, 1.0], "O74": [5.13, 6.57, 5.79], "O75": [7.7, 0.71, 8.09], "O76": [1.78, 1.45, 2.58], "O77": [8.43, 8.83, 2.4], "O78": [6.71, 9.99, 5.69], "O79": [4.35, 7.02, 0.79], "O80": [6.93, 2.8, 9.66], "O81": [8.91, 5.81, 6.4], "O82": [6.84, 1.05, 0.6], "O83": [5.02, 1.48, 6.99], "O84": [0.05, 3.76, 2.51], "O85": [1.3, 4.02, 7.21], "O86": [2.51, 6.42, 7.27], "O87": [9.2, 0.27, 1.57], "O88": [2.66, 5.43, 9.67], "O89": [10.09, 3.72, 5.17], "O90": [0.35, 7.38, 6.38], "O91": [10.68, 6.99, 8.93], "O92": [6.71, 6.59, 2.32], "O93": [8.23, 2.95, 3.2], "O94": [8.49, 3.98, 0.65], "O95": [4.47, 5.87, 3.07], "O96": [2.22, 2.11, 5.33], "O97": [6.73, 0.32, 3.23], "O98": [5.18, 8.48, 3.53], "O99": [2.46, 8.22, 9.53], "O100": [0.21, 8.56, 0.61], "O101": [9.58, 9.32, 4.72], "O102": [4.84, 2.6, 3.97], "O103": [6.29, 4.57, 7.62], "O104": [1.75, 6.79, 2.25], "O105": [9.85, 1.3, 9.79], "O106": [1.32, 3.09, -0.06], "O107": [6.67, 8.85, 8.88], "O108": [7.43, 7.43, 4.73], "O109": [4.07, 1.28, 1.29], "O110": [8.97, 6.67, 0.65], "O111": [4.11, 0.18, 4.8], "C112": [1.32, 0.25, -0.03]}}, "gap_in_hse06_ev": 4.52, "gap_in_r2scan_ev": 3.7, "levels": [{"charges": "+2/+1", "above_valence_edge_in_hse06_ev": 0.94, "below_conduction_edge_in_hse06_ev": 3.58, "above_valence_edge_in_r2scan_ev": 0.35}, {"charges": "+1/0", "above_valence_edge_in_hse06_ev": 1.92, "below_conduction_edge_in_hse06_ev": 2.61, "above_valence_edge_in_r2scan_ev": 1.15}, {"charges": "0/−1", "above_valence_edge_in_hse06_ev": 2.46, "below_conduction_edge_in_hse06_ev": 2.06, "above_valence_edge_in_r2scan_ev": 1.9}], "vertical_levels": [{"from_charge": "+2", "to_charge": "+1", "above_valence_edge_in_hse06_ev": 2.58, "below_conduction_edge_in_hse06_ev": 1.95}, {"from_charge": "+1", "to_charge": "+2", "above_valence_edge_in_hse06_ev": -0.6, "below_conduction_edge_in_hse06_ev": 5.12, "notes_on_hse06": ["Here it lies within the valence band."]}, {"from_charge": "0", "to_charge": "+1", "above_valence_edge_in_hse06_ev": 0.05, "below_conduction_edge_in_hse06_ev": 4.47}, {"from_charge": "0", "to_charge": "−1", "above_valence_edge_in_hse06_ev": 4.17, "below_conduction_edge_in_hse06_ev": 0.35}, {"from_charge": "−1", "to_charge": "0", "above_valence_edge_in_hse06_ev": 0.97, "below_conduction_edge_in_hse06_ev": 3.55}], "u_by_charge_in_hse06_ev": {"+1": 0.97, "0": 0.55}, "states_in_hse06": [{"charge": "+2", "unpaired_electrons": 1, "carriers": "on or beside the defect", "lowest_of_the_charges_tried_at_fermi_levels": "below 0.94 eV", "formation_energy_in_r2scan_ev": 3.0, "correction_included_in_hse06_ev": 0.79, "bonds_of_the_added_C": "O at 1.45, Al at 1.98, Al at 2.08, Al at 2.31 Å", "new_bonds_between_anions": ["O100–C112 at 1.45 Å"], "atoms_with_most_spin": [{"atom": "C112", "spin": 0.64}, {"atom": "O100", "spin": 0.11, "from_the_added_atom_angstrom": 1.5, "bonds": "C at 1.45, Al at 1.83, Al at 1.89 Å"}], "unpaired_electrons_tried_in_either_method": [1, 3], "starts": {"HSE06": 1, "r²SCAN": 16}, "largest_force_ev_per_angstrom": 0.031, "relaxed_positions_of_atoms_that_moved_over_0.15_angstrom": {"Al7": [1.56, 8.39, 2.02], "Al9": [0.62, 1.88, 9.14], "Al11": [9.92, 10.83, 0.07], "Al12": [6.39, 3.47, 3.55], "Al16": [8.38, 2.2, 8.88], "Al34": [9.99, 7.83, 10.39], "Al37": [2.36, 9.99, 9.01], "Al39": [8.91, 2.26, 4.57], "N63": [2.19, 1.14, 8.39], "O64": [7.61, 2.04, 5.67], "O71": [10.72, 1.83, 7.35], "O72": [3.12, 9.26, 1.89], "O87": [9.08, 0.38, 1.68], "O93": [8.1, 2.98, 3.15], "O97": [6.79, 0.26, 3.37], "O100": [0.7, 8.76, 0.44], "O105": [9.75, 1.5, 9.84], "O106": [1.32, 2.86, -0.18], "O110": [9.11, 6.77, 0.65], "C112": [0.98, -0.47, 0.22]}}, {"charge": "+1", "unpaired_electrons": 0, "carriers": "on or beside the defect", "lowest_of_the_charges_tried_at_fermi_levels": "above 0.94 eV and below 1.92 eV", "formation_energy_in_r2scan_ev": 3.35, "correction_included_in_hse06_ev": 0.19, "bonds_of_the_added_C": "O at 1.67, Al at 1.96, Al at 1.99, Al at 2.02 Å", "new_bonds_between_anions": ["O100–C112 at 1.67 Å"], "other_minima": [{"uncorrected_energy_over_this_in_hse06_ev": 0.91, "unpaired_electrons": 2}], "unpaired_electrons_tried_in_either_method": [0, 2], "starts": {"HSE06": 2, "r²SCAN": 17}, "largest_force_ev_per_angstrom": 0.02, "relaxed_positions_of_atoms_that_moved_over_0.15_angstrom": {"Al9": [0.65, 1.7, 9.24], "Al11": [10.01, 10.81, 0.12], "Al12": [6.39, 3.46, 3.55], "Al34": [10.03, 7.87, 10.39], "Al36": [1.45, 1.08, 6.74], "Al39": [8.92, 2.26, 4.58], "N63": [2.24, 1.11, 8.38], "O64": [7.61, 2.04, 5.66], "O71": [10.73, 1.79, 7.41], "O72": [3.11, 9.3, 1.87], "O87": [9.1, 0.37, 1.7], "O89": [10.11, 3.57, 5.2], "O97": [6.79, 0.27, 3.37], "O100": [0.65, 8.82, 0.43], "O105": [9.72, 1.5, 9.89], "O106": [1.34, 2.81, -0.15], "O110": [9.11, 6.79, 0.64], "C112": [1.11, -0.26, 0.09]}}, {"charge": "0", "unpaired_electrons": 1, "carriers": "on or beside the defect", "lowest_of_the_charges_tried_at_fermi_levels": "above 1.92 eV and below 2.46 eV", "formation_energy_in_r2scan_ev": 4.5, "bonds_of_the_added_C": "Al at 1.91, Al at 1.97, Al at 1.98, Al at 2.08 Å", "atoms_with_most_spin": [{"atom": "C112", "spin": 0.7}], "unpaired_electrons_tried_in_either_method": [1], "starts": {"HSE06": 1, "r²SCAN": 13}, "largest_force_ev_per_angstrom": 0.037, "relaxed_positions_of_atoms_that_moved_over_0.15_angstrom": {"Al9": [0.7, 1.58, 9.34], "Al11": [10.18, 10.55, 0.13], "Al12": [6.42, 3.44, 3.56], "Al19": [1.31, 2.89, 1.63], "Al39": [8.96, 2.25, 4.57], "N63": [2.31, 1.15, 8.28], "O71": [10.72, 1.76, 7.43], "O89": [10.13, 3.55, 5.22], "O105": [9.71, 1.36, 9.89], "O106": [1.29, 2.96, -0.2]}}, {"charge": "−1", "unpaired_electrons": 0, "lowest_of_the_charges_tried_at_fermi_levels": "above 2.46 eV", "formation_energy_in_r2scan_ev": 6.4, "correction_included_in_hse06_ev": 0.22, "bonds_of_the_added_C": "Al at 1.85, Al at 1.89, Al at 1.93, Al at 1.95 Å", "unpaired_electrons_tried_in_either_method": [0], "starts": {"HSE06": 1, "r²SCAN": 7}, "largest_force_ev_per_angstrom": 0.037, "relaxed_positions_of_atoms_that_moved_over_0.15_angstrom": {"Al19": [1.36, 2.83, 1.65], "O76": [1.88, 1.46, 2.73], "O106": [1.22, 3.25, -0.14], "C112": [1.31, 0.34, 0.11]}}]}